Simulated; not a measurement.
{"formula": "MgRhIrSn", "space_group": "F-43m", "property": "plasma frequency and Fermi velocity", "method": {"name": "r²SCAN", "program": "The DFT code and BoltzTraP2 26.3.1", "known_error": "In our tests on 28 metals, its plasma frequencies missed the measured ones by 13% in the median and were mostly too high, most of all in the magnets Fe and FeSn, at 1.7 and 2.6 times the measured."}, "notes": ["BoltzTraP2 interpolated the bands from 120 irreducible k-points. The sums over the Fermi surface are at 300 K, without spin–orbit coupling. The plasma frequency is Drude's, unscreened. All electrons are taken to have one mean free path λ, which isn't calculated. Correlations that make electrons heavier are left out."], "structure": {"cell": {"a": 6.298}, "sites": [["Mg", "4a", 0, 0, 0], ["Rh", "4c", 0.25, 0.25, 0.25], ["Ir", "4d", 0.75, 0.75, 0.75], ["Sn", "4b", 0.5, 0.5, 0.5]], "relaxed_in": "r²SCAN", "starting_structure": "a calculated one from the Open Quantum Materials Database"}, "values": {"plasma_frequency_eV": 4.57, "rms_fermi_velocity_1e5_m_per_s": 5.33, "resistivity_times_mean_free_path_1e-16_ohm_m2": 16.6}, "ground_state": {"method": "r²SCAN", "program": "dft", "energy_above_hull_meV_per_atom": 1, "magnetic_order": "none"}, "notes_on_the_results": {"notes": ["On their own k-mesh, these sums have 0.44 states per eV and atom at the Fermi level."]}, "run_times": {"this_property": ["r²SCAN single point with band energies, 3 runs (4 atoms, 9×9×9 k-mesh): from 9 s (bands at 56 k-points) to 16 s (bands at 320 k-points) on 4 vCPUs (AMD EPYC), summing to 35 s.", "BoltzTraP2, band interpolation and Boltzmann transport, 2 runs (4 atoms, 5 bands): 10 s (56 irreducible k-points) and 10 s (120 irreducible k-points) on 4 vCPUs (AMD EPYC).", "Together these used 3.7 vCPU-minutes."]}}